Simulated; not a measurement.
{"material": "amorphous Al₆₃Si₃₇ oxide", "family": "silicate glasses and oxynitrides", "design": {"base": "Al", "second": "Si", "second_percent": 37, "third": null, "third_percent": 0, "fourth": null, "fourth_percent": 0, "nitrogen": 0}, "nominal_atomic_percent": {"Al": 23.46, "O": 62.76, "Si": 13.78}, "method": "One cell of this glass, which learned potentials quenched from the melt and DFT then relaxed. One cell's values scatter about the glass's. Springs kept the hot anions from pairing. So fast a quench leaves more disorder than a real glass has, and the composition may really crystallise or unmix. VASP then calculated the cells in r²SCAN+rVV10 at one k-point, without spin. A cell counts as relaxed if no force is over 0.15 eV/Å. A learned potential proposes how the ions follow a strain or a field, and directions in which it slides are pinned. That can leave one cell's modulus a fifth too high. The moduli are Voigt's averages, an upper bound. Neighbours are counted within 1.32 times the cation's usual distance to its three nearest anions, and their means are over the cations. The mean bond length averages each kind of bond's median. The formation energy is from the elements' crystals and molecules, whose runs had their own cutoff and k-meshes, with no correction. The electrons' responses are plain r²SCAN's. The spectrum is of independent electrons on a finer mesh, with the empty bands raised by HSE06's shift. Tauc's line is fitted where α is 30,000 to 200,000 per cm, and no gap is given where it ends well below the cells' lowest transitions. The index is at 633 nm, from ε∞ in a finite field, with that spectrum's dispersion.", "check_against_measurements": {"summary": "Against measurements on dense films and bulk glasses of oxides and oxynitrides, this method's mean error, and its root-mean-square error in a change, were: density 1% low and 5% (45 cases); Young's modulus 18% low and 21% (29 cases); index 1% high and 3% (34 cases); dielectric constant κ 3% low and 37% (76 cases); Tauc gap 13% low and 23% (31 cases, and 1 with no value). Over amorphous materials of all sorts, they were 1% high and 2% for 50 bond lengths, and 1% high and 13% for 53 coordination numbers. No formation energy or thermal conductivity was compared.", "properties": {"density": {"bar": "met", "least_change_taken_as_resolved": "12%"}, "Young's modulus": {"bar": "missed, with an error in a change of 21% (23% among films), against a bar of 11% and 64% for predicting no change", "least_change_taken_as_resolved": "26%"}, "refractive index": {"bar": "missed, with an error in a change of 4.1% among films, against a bar of 3.5% and 19% for predicting no change", "least_change_taken_as_resolved": "7%"}, "dielectric constant κ": {"bar": "missed, with an error in a change of 37% (45% among films), against a bar of 15% and 90% for predicting no change", "least_change_taken_as_resolved": "57%"}, "Tauc gap": {"bar": "missed, with an error in a change of 23%, against a bar of 9% and 39% for predicting no change", "least_change_taken_as_resolved": "26%"}, "mean bond length": {"bar": "missed, with an error in a change of 2.7% among films, against a bar of 2% and 22% for predicting no change", "least_change_taken_as_resolved": "4%"}, "mean coordination number": {"bar": "missed, with an error in a change of 13% (15% among films), against a bar of 10% and 69% for predicting no change", "least_change_taken_as_resolved": "17%"}}}, "atoms_in_the_cell": {"Al": 24, "O": 64, "Si": 14}, "density_g_per_cm3": 2.821, "youngs_modulus_gpa": 117.05, "mean_coordination": 4.316, "mean_bond_length_angstrom": 1.74, "formation_energy_ev_per_atom": -3.085, "static_dielectric_constant": 6.878, "refractive_index": 1.6, "tauc_gap_ev": 6.218, "bulk_modulus_gpa": 78.746, "shear_modulus_gpa": 46.735, "electronic_dielectric_constant": 2.526, "hse06_gap_between_levels_at_gamma_ev": 5.555, "failures": [], "structure_from_the_learned_potential": {"cubic_cell_side_angstrom": 10.709, "positions_angstrom": {"Al": [[7.222, 10.294, 0.348], [5.509, 8.218, 0.119], [1.872, 6.949, 4.4], [5.852, 5.562, 5.978], [2.994, 9.078, 7.942], [0.391, 3.49, 8.267], [9.927, 2.082, 6.158], [5.665, 9.536, 5.725], [0.905, 0.611, 9.63], [8.104, 4.344, 10.278], [8.467, 9.616, 5.708], [1.59, 4.034, 5.29], [9.892, 5.887, 2.914], [3.7, 10.107, 10.664], [1.72, 6.083, 7.512], [3.297, 6.81, 10.081], [3.159, 1.706, 3.663], [8.511, 7.227, 0.625], [1.019, 0.205, 1.681], [7.697, 3.795, 7.676], [8.457, 1.118, 8.322], [2.976, 3.091, 8.722], [5.637, 10.647, 8.824], [5.787, 5.815, 1.151]], "O": [[9.196, 7.479, 2.218], [1.422, 9.895, 8.159], [8.162, 0.574, 1.394], [0.421, 9.482, 2.399], [9.905, 2.487, 2.296], [10.425, 5.231, 1.446], [3.868, 10.191, 8.937], [0.005, 4.364, 9.75], [4.574, 4.458, 6.233], [0.034, 6.416, 7.732], [4.985, 4.802, 2.266], [10.082, 0.292, 8.661], [7.547, 5.667, 0.669], [0.254, 7.095, 3.704], [7.353, 8.506, 0.397], [2.126, 0.073, 0.291], [9.346, 2.711, 7.869], [4.071, 3.714, 9.917], [3.612, 8.372, 0.137], [1.916, 8.569, 5.0], [7.424, 0.147, 9.38], [2.031, 4.462, 8.088], [5.913, 8.663, 8.885], [9.875, 9.096, 6.706], [1.99, 5.911, 0.012], [5.794, 0.056, 7.079], [9.763, 6.962, 10.185], [5.545, 7.394, 2.018], [9.142, 9.201, 4.165], [3.265, 6.786, 3.399], [5.226, 1.453, 9.659], [1.467, 3.522, 1.084], [1.574, 1.59, 2.747], [8.781, 5.086, 3.896], [3.902, 9.264, 6.406], [6.831, 10.636, 4.922], [0.886, 4.043, 3.678], [10.582, 0.881, 0.471], [5.048, 6.443, 10.397], [4.454, 2.2, 2.683], [2.793, 7.306, 8.339], [6.141, 3.057, 0.873], [5.486, 2.04, 5.425], [8.779, 2.6, 4.978], [8.731, 2.756, 10.644], [0.323, 0.73, 6.213], [4.683, 8.789, 4.206], [6.682, 3.798, 9.275], [6.808, 3.39, 3.449], [3.158, 0.143, 4.326], [8.575, 5.1, 8.657], [7.018, 8.57, 6.356], [7.013, 2.178, 7.43], [6.006, 6.45, 7.44], [5.426, 10.057, 0.448], [1.446, 2.15, 8.988], [7.336, 4.492, 5.984], [8.406, 0.542, 6.575], [0.421, 3.408, 6.406], [2.979, 2.904, 4.986], [3.726, 2.253, 7.419], [1.872, 5.761, 5.711], [8.303, 7.581, 8.264], [5.741, 6.462, 4.52]], "Si": [[9.23, 1.705, 1.026], [4.29, 2.902, 6.095], [0.829, 4.859, 0.326], [6.79, 7.78, 7.814], [10.121, 8.499, 3.166], [9.461, 6.531, 8.667], [3.246, 9.4, 4.894], [0.054, 10.263, 7.286], [6.696, 1.116, 6.158], [7.946, 3.875, 4.499], [5.565, 3.307, 2.397], [0.727, 3.034, 2.431], [4.808, 7.225, 3.479], [5.481, 2.951, 10.071]]}}, "structure_relaxed_by_dft": {"cubic_cell_side_angstrom": 10.672, "positions_angstrom": {"Al": [[7.189, 10.229, 0.374], [5.504, 8.154, 0.147], [1.868, 6.884, 4.389], [5.802, 5.533, 5.96], [2.995, 9.066, 7.913], [0.345, 3.479, 8.264], [9.853, 2.048, 6.165], [5.648, 9.527, 5.693], [0.906, 0.594, 9.634], [8.389, 4.319, 10.154], [8.424, 9.62, 5.706], [1.547, 3.992, 5.262], [9.839, 5.875, 2.93], [3.682, 10.032, 10.655], [1.736, 6.071, 7.478], [3.337, 6.743, 10.013], [3.11, 1.686, 3.631], [8.529, 7.195, 0.608], [1.034, 0.178, 1.716], [7.656, 3.838, 7.631], [8.415, 1.174, 8.393], [2.949, 3.095, 8.727], [5.616, 10.614, 8.813], [5.873, 5.723, 1.098]], "O": [[9.172, 7.471, 2.219], [1.411, 9.856, 8.168], [8.114, 0.53, 1.45], [0.475, 9.411, 2.441], [9.812, 2.546, 2.221], [10.416, 5.272, 1.462], [3.845, 10.177, 8.932], [10.486, 4.331, 9.796], [4.523, 4.429, 6.236], [0.075, 6.497, 7.665], [4.985, 4.801, 2.249], [10.046, 0.323, 8.661], [7.645, 5.595, 0.622], [0.231, 7.054, 3.752], [7.343, 8.448, 0.382], [2.132, 0.067, 0.326], [9.3, 2.736, 7.857], [4.125, 3.754, 9.82], [3.607, 8.296, 0.14], [1.92, 8.479, 5.054], [7.398, 0.116, 9.374], [1.943, 4.465, 8.149], [5.853, 8.641, 8.85], [9.815, 9.077, 6.712], [1.969, 5.876, 10.593], [5.796, 0.056, 7.072], [9.78, 6.973, 10.113], [5.573, 7.334, 1.984], [9.117, 9.195, 4.176], [3.239, 6.781, 3.345], [5.262, 1.487, 9.602], [1.449, 3.523, 1.053], [1.514, 1.608, 2.739], [8.691, 5.069, 3.847], [3.886, 9.313, 6.366], [6.84, 10.626, 4.922], [0.841, 4.052, 3.654], [10.54, 0.809, 0.518], [5.089, 6.394, 10.344], [4.4, 2.185, 2.649], [2.84, 7.281, 8.275], [6.133, 3.07, 0.87], [5.427, 2.011, 5.419], [8.745, 2.587, 4.955], [8.677, 2.578, 10.484], [0.333, 0.728, 6.21], [4.678, 8.738, 4.191], [6.781, 3.834, 9.265], [6.752, 3.327, 3.447], [3.08, 0.073, 4.169], [8.592, 5.163, 8.49], [6.981, 8.535, 6.317], [6.967, 2.219, 7.413], [5.996, 6.413, 7.422], [5.402, 10.006, 0.467], [1.412, 2.17, 9.033], [7.277, 4.471, 5.939], [8.391, 0.589, 6.6], [0.4, 3.385, 6.401], [2.935, 2.865, 4.961], [3.627, 2.233, 7.399], [1.896, 5.694, 5.697], [8.256, 7.646, 8.269], [5.703, 6.409, 4.496]], "Si": [[9.175, 1.641, 1.012], [4.231, 2.872, 6.086], [0.806, 4.868, 0.322], [6.744, 7.769, 7.787], [10.093, 8.467, 3.194], [9.445, 6.604, 8.575], [3.224, 9.342, 4.853], [0.044, 10.235, 7.292], [6.679, 1.139, 6.163], [7.889, 3.846, 4.471], [5.525, 3.285, 2.378], [0.684, 3.046, 2.398], [4.802, 7.173, 3.428], [5.543, 2.988, 10.004]]}}, "run_times": ["melt and quench on the learned potential PET-MAD-S 1.6 (with VASP's single points, to correct its pressure), 6 runs (102 atoms): 2,758 to 7,194 s each on 4 vCPUs (AMD EPYC, Intel Xeon).", "r²SCAN+rVV10 relaxation in VASP, 6 runs (102 atoms): 183 to 449 s each on 16 vCPUs (AMD EPYC, Intel Xeon).", "r²SCAN response to a field in VASP, 4 runs (102 atoms): 922 to 1,826 s each on 16 vCPUs (AMD EPYC).", "r²SCAN+rVV10 force constants in VASP, 4 runs (102 atoms): 426 to 486 s each on 16 vCPUs (AMD EPYC, Intel Xeon).", "r²SCAN+rVV10 elastic constants in VASP, 6 runs (102 atoms): 752 to 1,011 s each on 16 vCPUs (AMD EPYC).", "HSE06 levels in VASP, 4 runs (102 atoms): 116 to 125 s each on 16 vCPUs (AMD EPYC).", "r²SCAN optical spectrum in VASP, 4 runs (102 atoms): 314 to 510 s each on 16 vCPUs (AMD EPYC, Intel Xeon)."]}